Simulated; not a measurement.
{"formula": "BaSrMgS3", "space_group": "Pnma", "property": "band gap", "method": {"name": "HSE06, without phonons or spin–orbit coupling, but for the values that name the coupling", "program": "dft", "known_error": "In our tests on 150 semiconductors to which it gave 1 to 4 eV, HSE06 missed the measured gap by 0.3 eV on average, and was up to about 1 eV too narrow in ionic ones."}, "values": {"band_gap_eV": 3.42, "gap_type": "direct", "valence_top_at": "Γ", "conduction_bottom_at": "Γ", "least_direct_gap_eV": 3.42, "band_gap_with_spin_orbit_eV": 3.41}, "structure": {"cell": {"a": 8.731, "b": 4.16, "c": 17.116}, "sites": [["Ba", "4c", 0.2297, 0.25, 0.0439], ["Sr", "4c", 0.0802, 0.25, 0.7814], ["Mg", "4c", 0.1229, 0.25, 0.367], ["S", "4c", 0.0122, 0.25, 0.6005], ["S", "4c", 0.179, 0.25, 0.2287], ["S", "4c", 0.3771, 0.25, 0.4205]], "relaxed_in": "r²SCAN+rVV10", "starting_structure": "a calculated one from the Open Quantum Materials Database"}, "ground_state": {"method": "r²SCAN+rVV10", "program": "dft", "energy_above_hull_meV_per_atom": 32, "band_gap_eV": 2.82, "magnetic_order": "none"}, "notes_on_the_results": {"notes": ["The gap with spin–orbit coupling is HSE06's, less the 0.01 eV that the coupling takes from the gap in r²SCAN on this structure."]}, "run_times": {"this_property": ["HSE06 single point with band energies (24 atoms, 24 k-points, bands at 5 k-points): 38 s on 32 vCPUs (AMD EPYC).", "r²SCAN single point (24 atoms, 16 k-points): 17 s on 4 vCPUs (AMD EPYC).", "r²SCAN single point (24 atoms, 72 k-points): 15 s on 16 vCPUs (AMD EPYC).", "r²SCAN single point with band energies (24 atoms, 16 k-points, bands at 32 k-points): 15 s on 16 vCPUs (AMD EPYC).", "r²SCAN single point with band energies, 2 runs (24 atoms, 16 k-points): 17 s (bands at 6 k-points) and 20 s (bands at 10 k-points) on 4 vCPUs (AMD EPYC).", "r²SCAN+SOC single point with band energies (24 atoms, 16 k-points, with a search for the band edges over many further k-points): 31 s on 16 vCPUs (AMD EPYC).", "Together these used 40 vCPU-minutes.", "Of these, the runs added for a study of the band edges with spin–orbit coupling (methods run: r²SCAN, r²SCAN+SOC) used 20 vCPU-minutes.", "A calculation may also rest on runs that weren't added for it."]}}